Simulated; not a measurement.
{"material": "amorphous WO₃", "defect": "interstitial Ag", "method": "These results are calculated by density functional theory, in the hybrid HSE06 unless a key names another functional. The film is modelled by 6 periodic cells, with no surface, which were chosen from 7 for a low energy and a wide gap. First the learned potential PET-MAD-S 1.6 quenched them from the melt at about 70 K/ps, with springs to keep hot anions from pairing. r²SCAN then aged each by keeping whichever of over 100 local disturbances lowered it, and r²SCAN+rVV10 relaxed it to zero stress. Plain r²SCAN then relaxed its atoms once more. Each site is a random hollow of a cell. The film only relaxes about the defect, and isn't melted or annealed with it, so an impurity that was there during growth may be bonded otherwise. The search can move the defect by a bond or more, and to another place at each charge. Our plane-wave PAW DFT code relaxed each charge at fixed volume and spin, first in r²SCAN (500 eV) from distorted starts and from the neighbouring charges' structures, and then in HSE06 (450 eV) from the best of those, at Γ. Spin–orbit coupling and zero-point motion are left out. Charged cells have Kumagai and Oba's correction, and vertical levels that of Gake et al., both in our own code, with the film's dielectric constants from perturbation theory in r²SCAN, at Γ in one to three of its cells.", "known_error": "In our tests, mostly on vacancies, H and main-group guests in oxides and nitrides, a site's thermodynamic level in HSE06 moved by 0.05 eV in VASP at the same structures (root mean square), by 0.2 in a cell four times as large, and by 0.2 with 60% more starts, which moved a mean of six sites by 0.1. Most hardly moved, and a few by 1 eV or more. Those starts moved HSE06's vertical levels by 0.4 eV, and formation energies in both HSE06 and r²SCAN by 0.2, apart from two sites in Si₃N₄. Where we compared them, HSE06's gaps of such cells lay from about 1.5 eV under measured ones (SiO₂ and AlN) to about 1 over (Nb₂O₅), so whether a level near an edge is in a real film's gap isn't settled.", "check_against_measurements": "In HSE06, eleven vertical levels in amorphous oxides were 0.9 eV from measured absorption, photoemission and detrapping energies (root mean square), which misses our bar of 0.6, though an absorption also has the attraction that these leave out. The error in a change was 1.2 eV, against 2.1 for predicting none. HSE06's thermodynamic levels in two silicate glasses failed against redox potentials in melts: under 80% of pairs were in order, and changes were worse than predicting none. A melt compensates each charge and these cells don't, and the errors follow the defect's charge, by about 1 eV for each unit.", "definitions": "A level is the Fermi level at which two relaxed charges are equal in energy, whatever barrier lies between them. A vertical level keeps the atoms of its first charge, and has no attraction between electron and hole. Each method's edges are its own highest filled and lowest empty levels of the same cell with nothing added. They can be tail states, and they and the film's own traps can lie on the miscoordinated atoms that a fast quench leaves. U is the level at which a charge gains an electron less that at which it loses one. It is given only at sites where every carrier is on or beside the defect, and the spin on the Ag changes in both steps with no bond between anions made or broken, so its mean needn't be the difference of the mean levels. A carrier counts as spread if under about half of it lies in a sphere of 15 atoms' volume. So small a cell can't hold a shallow, hydrogen-like state. A state with no unpaired electron is spin-restricted. Each method has its own state of each charge, which is the lowest that it found, except that one with a spread carrier has to be 0.7 eV lower to count, and one with a carrier trapped elsewhere 0.5 eV. Charges that weren't tried can be lower, as the film itself can trap further carriers. A bond is any contact within 0.45 Å of the covalent radii's sum that no third atom bridges at over 80°. Formation energies have the Fermi level at the method's own valence edge, and exchange atoms with fcc Ag. They leave out what the glass itself gained, where undoing the defect shows a gain. If the Ag held all the change, its formal valence would be the charge. An atom's spin or share is that in its Voronoi cell.", "charges_tried": ["+3", "+2", "+1", "0", "−1"], "site": "3 of 6", "place_angstrom": [10.1, 4.17, 9.77], "the_host_cells_atoms_by_number_of_bonds_in_r2scan": {"O": {"1": 17, "2": 60, "3": 4}, "W": {"5": 13, "6": 14}}, "structure_before_relaxing_made_from_the_r2scan_host": {"lattice_angstrom": [[13.076, 2.743, 0.456], [2.852, 10.944, 2.184], [0.395, 2.059, 14.539]], "positions_angstrom": {"O1": [8.55, 12.13, 15.22], "O2": [10.51, 5.98, 4.17], "O3": [5.85, 3.83, 6.12], "O4": [2.91, 10.72, 3.11], "O5": [12.76, 9.62, 3.88], "O6": [4.72, 9.64, 12.73], "O7": [7.08, 9.39, 11.33], "O8": [12.87, 6.83, 3.3], "O9": [10.05, 4.89, 6.62], "O10": [13.39, 7.77, 11.85], "O11": [3.62, 7.99, 7.64], "O12": [4.78, 4.95, 12.53], "O13": [14.14, 7.93, 5.31], "O14": [7.73, 2.81, 4.44], "O15": [4.32, 8.75, 2.22], "O16": [5.36, 11.27, 7.78], "O17": [4.28, 4.92, 7.91], "O18": [10.1, 7.51, 7.58], "O19": [7.68, 4.61, 8.01], "O20": [5.98, 8.4, 14.82], "O21": [10.49, 11.22, 4.57], "O22": [10.87, 10.92, 14.27], "O23": [13.02, 7.49, 15.55], "O24": [7.53, 10.27, 8.55], "O25": [6.2, 11.68, 1.29], "O26": [10.71, 8.49, 5.16], "O27": [15.04, 8.64, 7.47], "O28": [14.76, 5.8, 6.96], "O29": [2.77, 11.97, 0.78], "O30": [8.43, 6.86, 5.55], "O31": [8.42, 12.11, 6.99], "O32": [10.35, 10.4, 7.93], "O33": [9.4, 5.57, 13.91], "O34": [11.16, 7.65, 13.64], "O35": [6.84, 6.98, 10.2], "O36": [11.23, 9.99, 1.83], "O37": [4.05, 6.64, 10.38], "O38": [4.61, 10.13, 0.04], "O39": [5.66, 3.57, 2.86], "O40": [11.34, 9.56, 16.38], "O41": [10.44, 7.19, 16.1], "O42": [0.83, 9.67, 4.92], "O43": [7.0, 10.67, 13.68], "O44": [9.21, 9.17, 3.04], "O45": [5.45, 9.0, 9.21], "O46": [8.83, 9.38, 15.59], "O47": [13.3, 12.42, 14.07], "O48": [3.81, 6.3, 5.14], "O49": [15.44, 7.12, 3.03], "O50": [1.76, 12.27, 4.91], "O51": [2.87, 2.23, 1.25], "O52": [5.73, 6.54, 6.66], "O53": [5.84, 4.56, 9.98], "O54": [6.24, 2.3, 8.39], "O55": [7.56, 7.81, 7.87], "O56": [4.88, 6.03, 2.67], "O57": [3.48, 8.89, 4.68], "O58": [11.6, 9.11, 10.33], "O59": [13.94, 6.94, 9.09], "O60": [14.42, 9.64, 10.0], "O61": [1.92, 9.33, 0.82], "O62": [5.92, 7.24, 12.45], "O63": [7.08, 13.35, 13.02], "O64": [12.45, 8.51, 8.16], "O65": [5.74, 9.25, 6.57], "O66": [8.31, 8.07, 13.43], "O67": [9.14, 8.62, 9.79], "O68": [13.09, 9.58, 13.94], "O69": [2.41, 6.97, 3.1], "O70": [7.97, 9.53, 5.87], "O71": [7.37, 4.7, 1.19], "O72": [2.16, 5.14, 13.46], "O73": [14.06, 10.79, 16.21], "O74": [3.77, 3.1, 4.56], "O75": [3.19, 10.45, 9.34], "O76": [5.96, 7.81, 4.36], "O77": [6.43, 11.79, 5.38], "O78": [2.98, 10.42, 6.64], "O79": [14.33, 4.87, 4.31], "O80": [12.19, 6.49, 6.43], "O81": [4.96, 5.92, 14.9], "W82": [13.32, 8.36, 10.1], "W83": [6.05, 2.9, 4.58], "W84": [6.25, 8.97, 13.02], "W85": [6.11, 3.97, 8.11], "W86": [6.86, 12.35, 14.35], "W87": [5.43, 5.96, 11.06], "W88": [10.3, 6.44, 6.01], "W89": [4.3, 7.65, 3.67], "W90": [3.29, 2.5, -0.5], "W91": [7.25, 8.71, 9.65], "W92": [13.79, 7.16, 7.08], "W93": [2.29, 10.52, 4.94], "W94": [5.59, 4.89, 1.45], "W95": [12.93, 7.74, 13.76], "W96": [9.77, 10.81, 15.77], "W97": [3.7, 6.34, 6.94], "W98": [1.13, 5.73, 3.07], "W99": [10.63, 8.91, 8.68], "W100": [15.82, 5.36, 3.66], "W101": [10.87, 9.71, 3.89], "W102": [6.96, 7.74, 6.19], "W103": [11.5, 5.9, 2.62], "W104": [9.32, 7.13, 14.56], "W105": [7.03, 10.77, 6.8], "W106": [12.69, 11.17, 15.01], "W107": [3.22, 10.26, 1.34], "W108": [4.17, 9.89, 8.09], "Ag109": [10.1, 4.17, 9.77]}}, "gap_in_hse06_ev": 3.6, "gap_in_r2scan_ev": 2.44, "levels": [{"charges": "+3/+2", "above_valence_edge_in_hse06_ev": 1.95, "below_conduction_edge_in_hse06_ev": 1.65, "above_valence_edge_in_r2scan_ev": 0.62, "notes_on_hse06": ["Here a carrier lies mainly on the film's atoms beyond the defect's first neighbours at charge +3, in a trap that the film has anyway or that the defect made."]}, {"charges": "+2/+1", "above_valence_edge_in_hse06_ev": 0.86, "below_conduction_edge_in_hse06_ev": 2.74, "above_valence_edge_in_r2scan_ev": 0.32}, {"charges": "+1/0", "above_valence_edge_in_hse06_ev": 3.06, "below_conduction_edge_in_hse06_ev": 0.54, "above_valence_edge_in_r2scan_ev": 2.21, "notes_on_hse06": ["Here a carrier lies mainly on the film's atoms beyond the defect's first neighbours at charge 0, in a trap that the film has anyway or that the defect made."]}, {"charges": "0/−1", "above_valence_edge_in_hse06_ev": 3.41, "below_conduction_edge_in_hse06_ev": 0.19, "above_valence_edge_in_r2scan_ev": 2.54, "notes_on_hse06": ["Here a carrier lies mainly on the film's atoms beyond the defect's first neighbours at charge 0 and −1, in a trap that the film has anyway or that the defect made."]}, {"charges": "+3/+1", "above_valence_edge_in_hse06_ev": 1.4, "below_conduction_edge_in_hse06_ev": 2.19, "above_valence_edge_in_r2scan_ev": 0.47, "notes_on_hse06": ["Here a carrier lies mainly on the film's atoms beyond the defect's first neighbours at charge +3, in a trap that the film has anyway or that the defect made."]}], "vertical_levels": [{"from_charge": "+2", "to_charge": "+1", "above_valence_edge_in_hse06_ev": 2.08, "below_conduction_edge_in_hse06_ev": 1.52}, {"from_charge": "+1", "to_charge": "+2", "above_valence_edge_in_hse06_ev": -0.47, "below_conduction_edge_in_hse06_ev": 4.06, "notes_on_hse06": ["Here it lies within the valence band."]}], "states_in_hse06": [{"charge": "+3", "unpaired_electrons": 0, "carriers": "some trapped elsewhere in the film", "lowest_of_the_charges_tried_at_fermi_levels": "below 1.40 eV", "formation_energy_in_r2scan_ev": -2.92, "correction_included_in_hse06_ev": 1.09, "bonds_of_the_added_Ag": "O at 2.29, O at 2.33, O at 2.34 Å", "new_bonds_between_anions": ["O8–O40 at 1.41 Å"], "trapped_pairs": [{"what": "two holes, in a new bond", "mainly_on": [{"atom": "O8", "from_the_added_atom_angstrom": 6.4, "bonds": "O at 1.42, W at 1.97, W at 2.21 Å"}, {"atom": "O40", "from_the_added_atom_angstrom": 6.6, "bonds": "O at 1.42, W at 2.05, W at 2.68 Å"}]}], "other_minima": [{"uncorrected_energy_over_this_in_hse06_ev": 1.51, "unpaired_electrons": 2, "carriers": "on or beside the defect"}, {"uncorrected_energy_over_this_in_hse06_ev": 1.63, "unpaired_electrons": 0, "carriers": "on or beside the defect"}, {"uncorrected_energy_over_this_in_hse06_ev": 1.72, "unpaired_electrons": 2}], "unpaired_electrons_tried_in_either_method": [0, 2], "starts": {"HSE06": 5, "r²SCAN": 20}, "largest_force_ev_per_angstrom": 0.038, "relaxed_positions_of_atoms_that_moved_over_0.15_angstrom": {"O1": [8.63, 12.26, 14.8], "O2": [10.76, 5.87, 4.32], "O3": [5.5, 3.59, 6.18], "O4": [2.54, 10.42, 3.16], "O5": [12.72, 9.8, 3.8], "O6": [4.7, 9.45, 12.69], "O8": [12.55, 7.2, 3.14], "O9": [9.97, 5.15, 6.76], "O11": [3.6, 7.85, 7.72], "O12": [4.94, 5.02, 12.53], "O14": [7.59, 2.58, 4.8], "O16": [5.08, 11.21, 7.86], "O18": [10.13, 7.87, 7.43], "O19": [7.57, 3.8, 7.87], "O22": [11.07, 10.81, 14.23], "O23": [13.18, 7.4, 15.72], "O24": [7.35, 10.34, 8.47], "O25": [6.46, 11.69, 1.3], "O26": [10.62, 8.52, 4.95], "O29": [2.76, 11.94, 0.96], "O31": [8.06, 12.11, 6.72], "O32": [10.51, 10.65, 8.07], "O33": [9.48, 5.73, 14.04], "O34": [11.32, 7.7, 13.83], "O36": [11.22, 9.93, 1.68], "O37": [4.21, 6.64, 10.39], "O38": [4.6, 10.23, 0.23], "O39": [5.81, 3.75, 3.05], "O40": [11.89, 9.49, 16.77], "O41": [10.64, 7.25, 16.27], "O42": [0.76, 9.15, 5.18], "O44": [9.18, 9.51, 2.82], "O46": [9.21, 9.54, 15.64], "O47": [13.43, 12.33, 13.87], "O49": [15.15, 7.18, 2.86], "O50": [1.45, 11.84, 4.97], "O51": [3.05, 2.3, 1.24], "O54": [5.57, 2.07, 8.53], "O62": [6.15, 7.22, 12.44], "O63": [6.73, 13.42, 12.94], "O64": [12.51, 8.64, 8.23], "O65": [5.57, 9.17, 6.65], "O66": [8.45, 8.18, 13.55], "O67": [9.13, 8.82, 9.71], "O68": [13.35, 9.47, 14.05], "O70": [7.67, 9.61, 5.76], "O71": [7.53, 4.87, 1.35], "O72": [2.33, 5.01, 13.43], "O73": [14.15, 11.05, 16.19], "O74": [3.36, 3.09, 4.27], "O75": [3.0, 10.25, 9.46], "O77": [5.78, 11.71, 5.41], "O78": [2.79, 10.2, 6.76], "O79": [13.7, 5.11, 3.77], "O80": [12.16, 6.63, 6.5], "O81": [5.24, 5.86, 14.98], "W83": [5.92, 2.82, 4.62], "W85": [5.89, 3.69, 8.2], "W87": [5.63, 6.0, 11.0], "W88": [10.32, 6.6, 5.96], "W90": [3.51, 2.49, -0.56], "W91": [7.27, 8.86, 9.61], "W93": [2.13, 10.12, 5.08], "W95": [13.07, 7.66, 13.79], "W96": [9.84, 11.14, 15.57], "W98": [1.09, 5.91, 3.1], "W99": [10.69, 9.09, 8.67], "W100": [15.42, 5.4, 3.41], "W101": [10.83, 9.82, 3.77], "W103": [11.75, 5.45, 2.73], "W104": [9.44, 7.28, 14.68], "W105": [6.64, 10.78, 6.71], "W106": [12.88, 11.13, 14.9], "W107": [3.12, 10.15, 1.45], "W108": [4.04, 9.75, 8.25], "Ag109": [9.18, 2.97, 6.48]}}, {"charge": "+2", "unpaired_electrons": 1, "carriers": "on or beside the defect", "formation_energy_in_r2scan_ev": -2.29, "correction_included_in_hse06_ev": 0.71, "bonds_of_the_added_Ag": "O at 2.01, O at 2.02, O at 2.08 Å", "atoms_with_most_spin": [{"atom": "Ag109", "spin": 0.56}, {"atom": "O19", "spin": 0.14, "from_the_added_atom_angstrom": 2.1, "bonds": "W at 1.77, Ag at 2.08 Å"}, {"atom": "O9", "spin": 0.1, "from_the_added_atom_angstrom": 2.0, "bonds": "W at 1.77, Ag at 2.01 Å"}], "other_minima": [{"uncorrected_energy_over_this_in_hse06_ev": 1.08, "unpaired_electrons": 1, "carriers": "some trapped elsewhere in the film"}], "unpaired_electrons_tried_in_either_method": [1], "starts": {"HSE06": 2, "r²SCAN": 20}, "largest_force_ev_per_angstrom": 0.024, "relaxed_positions_of_atoms_that_moved_over_0.15_angstrom": {"O1": [8.62, 12.08, 15.02], "O3": [5.68, 3.81, 6.12], "O6": [4.65, 9.68, 12.52], "O9": [10.03, 5.34, 6.82], "O12": [4.91, 4.87, 12.55], "O14": [7.72, 2.85, 4.77], "O15": [4.17, 8.72, 2.16], "O18": [10.12, 8.04, 7.48], "O19": [7.68, 3.98, 7.75], "O20": [5.91, 8.34, 14.69], "O21": [10.56, 11.29, 4.34], "O22": [11.04, 10.89, 14.22], "O25": [6.35, 11.63, 1.33], "O26": [10.65, 8.51, 4.97], "O32": [10.49, 10.81, 8.36], "O37": [4.12, 6.46, 10.37], "O39": [5.83, 3.67, 2.94], "O44": [9.23, 9.25, 2.88], "O46": [9.03, 9.36, 15.4], "O47": [13.52, 12.38, 14.03], "O53": [6.02, 4.5, 9.95], "O54": [5.63, 2.21, 8.38], "O58": [11.64, 9.3, 10.52], "O60": [14.47, 9.65, 10.17], "O64": [12.43, 8.66, 8.34], "O68": [13.24, 9.56, 13.93], "O80": [12.17, 6.76, 6.5], "W82": [13.31, 8.45, 10.23], "W84": [6.18, 9.06, 12.8], "W85": [5.97, 3.84, 8.17], "W88": [10.34, 6.91, 6.07], "W89": [3.98, 7.57, 3.53], "W91": [7.26, 8.53, 9.44], "W92": [13.81, 7.24, 7.26], "W96": [9.86, 10.86, 15.63], "W98": [0.94, 5.45, 3.16], "W99": [10.67, 9.23, 8.9], "W101": [10.92, 9.79, 3.69], "W102": [6.82, 7.81, 5.87], "W103": [11.28, 5.82, 2.65], "W106": [12.86, 11.14, 14.94], "Ag109": [8.88, 3.88, 6.05]}}, {"charge": "+1", "unpaired_electrons": 0, "carriers": "on or beside the defect", "lowest_of_the_charges_tried_at_fermi_levels": "above 1.40 eV and below 3.06 eV", "formation_energy_in_r2scan_ev": -1.97, "correction_included_in_hse06_ev": 0.31, "bonds_of_the_added_Ag": "O at 2.27, O at 2.29, O at 2.29 Å", "unpaired_electrons_tried_in_either_method": [0, 2], "starts": {"HSE06": 1, "r²SCAN": 16}, "largest_force_ev_per_angstrom": 0.032, "relaxed_positions_of_atoms_that_moved_over_0.15_angstrom": {"O1": [8.6, 12.06, 15.05], "O4": [2.72, 10.65, 3.06], "O6": [4.65, 9.63, 12.56], "O9": [10.0, 5.22, 6.72], "O14": [7.78, 2.78, 4.7], "O15": [4.16, 8.72, 2.14], "O18": [10.09, 7.9, 7.47], "O19": [7.68, 3.81, 8.06], "O21": [10.54, 11.27, 4.36], "O22": [11.01, 10.88, 14.18], "O25": [6.33, 11.61, 1.36], "O26": [10.7, 8.54, 5.0], "O30": [8.42, 7.02, 5.48], "O32": [10.46, 10.68, 8.28], "O37": [4.04, 6.49, 10.43], "O39": [5.88, 3.73, 2.98], "O42": [0.8, 9.72, 5.08], "O44": [9.26, 9.19, 2.88], "O46": [9.03, 9.33, 15.4], "O47": [13.48, 12.37, 14.0], "O54": [5.56, 2.14, 8.43], "O61": [1.85, 9.35, 0.68], "O64": [12.43, 8.61, 8.28], "O80": [12.15, 6.69, 6.47], "O81": [5.03, 5.82, 15.01], "W84": [6.19, 9.02, 12.81], "W85": [5.97, 3.76, 8.21], "W88": [10.28, 6.75, 6.01], "W89": [3.98, 7.55, 3.51], "W91": [7.25, 8.5, 9.43], "W96": [9.87, 10.83, 15.62], "W98": [0.94, 5.45, 3.12], "W99": [10.64, 9.1, 8.82], "W101": [10.92, 9.76, 3.72], "W102": [6.81, 7.84, 5.83], "W103": [11.32, 5.79, 2.58], "W106": [12.84, 11.13, 14.92], "Ag109": [9.17, 3.1, 6.48]}}, {"charge": "0", "unpaired_electrons": 1, "carriers": "some trapped elsewhere in the film", "lowest_of_the_charges_tried_at_fermi_levels": "above 3.06 eV and below 3.41 eV", "formation_energy_in_r2scan_ev": 0.24, "bonds_of_the_added_Ag": "O at 2.26, O at 2.27, O at 2.31 Å", "atoms_with_most_spin": [{"atom": "W88", "spin": 0.54, "from_the_added_atom_angstrom": 3.8, "bonds": "O at 1.71, O at 1.93, O at 1.98, O at 1.98, O at 1.99, O at 2.12 Å"}], "unpaired_electrons_tried_in_either_method": [1], "starts": {"HSE06": 2, "r²SCAN": 14}, "largest_force_ev_per_angstrom": 0.028, "relaxed_positions_of_atoms_that_moved_over_0.15_angstrom": {"O1": [8.6, 12.06, 15.06], "O4": [2.74, 10.66, 3.08], "O6": [4.64, 9.65, 12.58], "O9": [10.03, 5.15, 6.65], "O14": [7.76, 2.78, 4.67], "O15": [4.17, 8.72, 2.16], "O18": [10.11, 7.94, 7.48], "O19": [7.68, 3.85, 8.03], "O21": [10.55, 11.26, 4.37], "O22": [11.0, 10.91, 14.18], "O25": [6.34, 11.62, 1.35], "O26": [10.7, 8.53, 5.0], "O30": [8.37, 6.99, 5.48], "O32": [10.47, 10.7, 8.25], "O39": [5.84, 3.69, 2.95], "O42": [0.79, 9.74, 5.1], "O44": [9.26, 9.2, 2.88], "O46": [9.02, 9.34, 15.41], "O47": [13.47, 12.37, 14.0], "O54": [5.6, 2.14, 8.43], "O58": [11.57, 9.1, 10.48], "O60": [14.39, 9.71, 10.15], "O64": [12.49, 8.72, 8.29], "O80": [12.18, 6.68, 6.55], "W84": [6.18, 9.02, 12.81], "W85": [5.97, 3.77, 8.19], "W88": [10.28, 6.71, 6.0], "W89": [3.99, 7.56, 3.54], "W91": [7.3, 8.52, 9.44], "W96": [9.87, 10.83, 15.62], "W98": [0.95, 5.45, 3.12], "W99": [10.66, 9.11, 8.77], "W101": [10.92, 9.75, 3.72], "W102": [6.81, 7.82, 5.85], "W103": [11.32, 5.81, 2.57], "W106": [12.83, 11.13, 14.92], "Ag109": [9.16, 3.08, 6.43]}}, {"charge": "−1", "unpaired_electrons": 2, "carriers": "some trapped elsewhere in the film", "lowest_of_the_charges_tried_at_fermi_levels": "above 3.41 eV", "formation_energy_in_r2scan_ev": 2.78, "correction_included_in_hse06_ev": -0.26, "bonds_of_the_added_Ag": "O at 2.24, O at 2.25, O at 2.32 Å", "atoms_with_most_spin": [{"atom": "W88", "spin": 0.53, "from_the_added_atom_angstrom": 3.8, "bonds": "O at 1.71, O at 1.94, O at 1.96, O at 1.98, O at 2.00, O at 2.12 Å"}, {"atom": "W107", "spin": 0.47, "from_the_added_atom_angstrom": 8.1, "bonds": "O at 1.67, O at 1.90, O at 1.92, O at 1.93, O at 2.02 Å"}, {"atom": "W95", "spin": 0.15, "from_the_added_atom_angstrom": 8.3, "bonds": "O at 1.78, O at 1.84, O at 1.84, O at 1.92, O at 1.95, O at 2.37 Å"}, {"atom": "W103", "spin": 0.12, "from_the_added_atom_angstrom": 5.1, "bonds": "O at 1.80, O at 1.82, O at 1.85, O at 1.96, O at 1.98, O at 2.05 Å"}], "other_minima": [{"uncorrected_energy_over_this_in_hse06_ev": 0.08, "unpaired_electrons": 2}, {"uncorrected_energy_over_this_in_hse06_ev": 0.13, "unpaired_electrons": 0}], "unpaired_electrons_tried_in_either_method": [0, 2], "starts": {"HSE06": 6, "r²SCAN": 16}, "largest_force_ev_per_angstrom": 0.016, "relaxed_positions_of_atoms_that_moved_over_0.15_angstrom": {"O1": [8.6, 12.05, 15.1], "O4": [2.66, 10.6, 3.1], "O6": [4.65, 9.67, 12.59], "O9": [10.05, 5.15, 6.66], "O14": [7.76, 2.79, 4.65], "O15": [4.18, 8.68, 2.17], "O18": [10.11, 7.94, 7.49], "O19": [7.7, 3.88, 8.03], "O21": [10.52, 11.28, 4.36], "O25": [6.38, 11.63, 1.37], "O32": [10.47, 10.71, 8.21], "O39": [5.82, 3.65, 2.94], "O42": [0.76, 9.71, 5.07], "O46": [9.02, 9.33, 15.42], "O47": [13.47, 12.31, 14.0], "O54": [5.64, 2.14, 8.46], "O59": [13.86, 7.01, 9.2], "O60": [14.39, 9.73, 10.17], "O61": [1.84, 9.31, 0.61], "O64": [12.48, 8.73, 8.3], "O72": [2.21, 4.98, 13.45], "O80": [12.19, 6.68, 6.57], "W84": [6.19, 9.04, 12.82], "W85": [5.98, 3.77, 8.19], "W88": [10.29, 6.71, 6.0], "W89": [3.99, 7.56, 3.57], "W91": [7.28, 8.54, 9.44], "W98": [0.93, 5.47, 3.14], "W99": [10.65, 9.12, 8.76], "W101": [10.91, 9.76, 3.74], "W102": [6.82, 7.8, 5.86], "W103": [11.33, 5.79, 2.57], "W106": [12.83, 11.07, 14.93], "W107": [3.1, 10.16, 1.31], "Ag109": [9.15, 3.12, 6.39]}}]}